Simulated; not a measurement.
{"series": "Ions by the loss of I from MoOₙI, in the gas", "what_changes": "the number of O ligands, n", "about": "These values are gathered from the members' own records, and the series may have further members that aren't given here. A pair of members is compared in the methods that have both. The methods disagree on it if two put it in opposite orders, each by more than any stated margin, and it's otherwise too close to tell if one is within that margin. Signs are counted likewise. A percentage is null where the mean size is within the margin. Agreement between methods doesn't show that they're right.", "quantities": [{"quantity": "the threshold at 0 K of dissociative attachment, with the electron on what is lost, in eV", "methods_and_checks": ["A threshold is the least energy that an electron has to bring for the parts at rest, with no barrier or resonance calculated, and a negative one means that the step gives out energy. Single points in PySCF, in a triple-zeta basis with diffuse functions (quadruple zeta for CCSD(T)), on ωB97X-D3(BJ) structures, with a shared spin–orbit shift and, unless the value is vertical, zero-point energy. A member may never have been made. Each ion has the lowest form that any start reached. Other isomers weren't searched for, and may lie lower. Thresholds of attachment aren't checked against measurements."], "members": [{"member": "e⁻ + MoI → Mo + I⁻", "ωB97M-V": -0.35, "PBE0-D3(BJ)": -0.37, "r²SCAN-D4": -0.46, "B2GP-PLYP-D3(BJ)": -0.18, "CCSD(T)": -0.41}, {"member": "e⁻ + MoO2I → MoO2 + I⁻", "ωB97M-V": 0.14, "PBE0-D3(BJ)": 0.23, "r²SCAN-D4": 0.27, "B2GP-PLYP-D3(BJ)": 0.48, "CCSD(T)": 0.3}], "agreement": {"margin": 0.05, "all methods": {"on_each_member's_sign": {"agree": 2, "disagree": 0}, "on_each_pair's_order": {"agree": 1, "disagree": 0}}, "PBE0-D3(BJ) against ωB97M-V": {"on_each_member's_sign": {"agree": 2, "disagree": 0}, "on_each_pair's_order": {"agree": 1, "disagree": 0}, "mean_difference": 0.035, "mean_absolute_difference_as_percent_of_the_mean_size": 22.4, "mean_absolute_difference_in_changes_between_members_as_percent_of_their_mean_size": 22.4}, "r²SCAN-D4 against ωB97M-V": {"on_each_member's_sign": {"agree": 2, "disagree": 0}, "on_each_pair's_order": {"agree": 1, "disagree": 0}, "mean_difference": 0.01, "mean_absolute_difference_as_percent_of_the_mean_size": 49.0, "mean_absolute_difference_in_changes_between_members_as_percent_of_their_mean_size": 49.0}, "B2GP-PLYP-D3(BJ) against ωB97M-V": {"on_each_member's_sign": {"agree": 2, "disagree": 0}, "on_each_pair's_order": {"agree": 1, "disagree": 0}, "mean_difference": 0.255, "mean_absolute_difference_as_percent_of_the_mean_size": 104.1, "mean_absolute_difference_in_changes_between_members_as_percent_of_their_mean_size": 34.7}, "CCSD(T) against ωB97M-V": {"on_each_member's_sign": {"agree": 2, "disagree": 0}, "on_each_pair's_order": {"agree": 1, "disagree": 0}, "mean_difference": 0.05, "mean_absolute_difference_as_percent_of_the_mean_size": 44.9, "mean_absolute_difference_in_changes_between_members_as_percent_of_their_mean_size": 44.9}}}, {"quantity": "the threshold at 0 K of dissociative ionisation, in eV", "methods_and_checks": ["A threshold is the least energy that an electron has to bring for the parts at rest, with no barrier or resonance calculated, and a negative one means that the step gives out energy. Single points in PySCF, in a triple-zeta basis with diffuse functions (quadruple zeta for CCSD(T)), on ωB97X-D3(BJ) structures, with a shared spin–orbit shift and, unless the value is vertical, zero-point energy. A member may never have been made. Each ion has the lowest form that any start reached. Other isomers weren't searched for, and may lie lower. The check that follows covers only the members that are marked as within it. On 16 measured thresholds of dissociative ionisation (of halomethanes, three hydrides and three carbonyls), ωB97M-V is off by a mean of 0.25 eV (2.1%), which passes the limit of 3% that was set beforehand, as do its trends."], "members": [{"member": "e⁻ + MoI → Mo⁺ + I + 2 e⁻", "note": "The spin–orbit shift, which is only rough for a transition metal's ions, is 0.28 eV for this value.", "ωB97M-V": 9.49, "PBE0-D3(BJ)": 9.79, "r²SCAN-D4": 10.02, "B2GP-PLYP-D3(BJ)": 9.71, "CCSD(T)": 9.61}, {"member": "e⁻ + MoO2I → MoO2⁺ + I + 2 e⁻", "note": "In the reference determinant of B2GP-PLYP-D3(BJ), MoO2⁺ is a mixture of spins (⟨S²⟩ is 0.91, against 0.75 for a pure doublet), which makes B2GP-PLYP-D3(BJ) less sure.", "ωB97M-V": 11.69, "PBE0-D3(BJ)": 11.89, "r²SCAN-D4": 11.92, "B2GP-PLYP-D3(BJ)": 11.99, "CCSD(T)": 11.71}], "agreement": {"margin": 0.05, "all methods": {"on_each_member's_sign": {"agree": 2, "disagree": 0}, "on_each_pair's_order": {"agree": 1, "disagree": 0}}, "PBE0-D3(BJ) against ωB97M-V": {"on_each_member's_sign": {"agree": 2, "disagree": 0}, "on_each_pair's_order": {"agree": 1, "disagree": 0}, "mean_difference": 0.25, "mean_absolute_difference_as_percent_of_the_mean_size": 2.4, "mean_absolute_difference_in_changes_between_members_as_percent_of_their_mean_size": 4.5}, "r²SCAN-D4 against ωB97M-V": {"on_each_member's_sign": {"agree": 2, "disagree": 0}, "on_each_pair's_order": {"agree": 1, "disagree": 0}, "mean_difference": 0.38, "mean_absolute_difference_as_percent_of_the_mean_size": 3.6, "mean_absolute_difference_in_changes_between_members_as_percent_of_their_mean_size": 13.6}, "B2GP-PLYP-D3(BJ) against ωB97M-V": {"on_each_member's_sign": {"agree": 2, "disagree": 0}, "on_each_pair's_order": {"agree": 1, "disagree": 0}, "mean_difference": 0.26, "mean_absolute_difference_as_percent_of_the_mean_size": 2.5, "mean_absolute_difference_in_changes_between_members_as_percent_of_their_mean_size": 3.6}, "CCSD(T) against ωB97M-V": {"on_each_member's_sign": {"agree": 2, "disagree": 0}, "on_each_pair's_order": {"agree": 1, "disagree": 0}, "mean_difference": 0.07, "mean_absolute_difference_as_percent_of_the_mean_size": 0.7, "mean_absolute_difference_in_changes_between_members_as_percent_of_their_mean_size": 4.5}}}, {"quantity": "the threshold at 0 K of dissociative attachment, with the electron on what remains, in eV", "methods_and_checks": ["A threshold is the least energy that an electron has to bring for the parts at rest, with no barrier or resonance calculated, and a negative one means that the step gives out energy. Single points in PySCF, in a triple-zeta basis with diffuse functions (quadruple zeta for CCSD(T)), on ωB97X-D3(BJ) structures, with a shared spin–orbit shift and, unless the value is vertical, zero-point energy. A member may never have been made. Each ion has the lowest form that any start reached. Other isomers weren't searched for, and may lie lower. Thresholds of attachment aren't checked against measurements."], "members": [{"member": "e⁻ + MoI → Mo⁻ + I", "note": "The spin–orbit shift, which is only rough for a transition metal's ions, is 0.28 eV for this value.", "ωB97M-V": 1.96, "PBE0-D3(BJ)": 2.25, "r²SCAN-D4": 2.22, "B2GP-PLYP-D3(BJ)": 2.17, "CCSD(T)": 1.83}, {"member": "e⁻ + MoO2I → MoO2⁻ + I", "ωB97M-V": 0.98, "PBE0-D3(BJ)": 1.15, "r²SCAN-D4": 1.3, "B2GP-PLYP-D3(BJ)": 1.52, "CCSD(T)": 1.17}], "agreement": {"margin": 0.05, "all methods": {"on_each_member's_sign": {"agree": 2, "disagree": 0}, "on_each_pair's_order": {"agree": 1, "disagree": 0}}, "PBE0-D3(BJ) against ωB97M-V": {"on_each_member's_sign": {"agree": 2, "disagree": 0}, "on_each_pair's_order": {"agree": 1, "disagree": 0}, "mean_difference": 0.23, "mean_absolute_difference_as_percent_of_the_mean_size": 15.6, "mean_absolute_difference_in_changes_between_members_as_percent_of_their_mean_size": 12.2}, "r²SCAN-D4 against ωB97M-V": {"on_each_member's_sign": {"agree": 2, "disagree": 0}, "on_each_pair's_order": {"agree": 1, "disagree": 0}, "mean_difference": 0.29, "mean_absolute_difference_as_percent_of_the_mean_size": 19.7, "mean_absolute_difference_in_changes_between_members_as_percent_of_their_mean_size": 6.1}, "B2GP-PLYP-D3(BJ) against ωB97M-V": {"on_each_member's_sign": {"agree": 2, "disagree": 0}, "on_each_pair's_order": {"agree": 1, "disagree": 0}, "mean_difference": 0.375, "mean_absolute_difference_as_percent_of_the_mean_size": 25.5, "mean_absolute_difference_in_changes_between_members_as_percent_of_their_mean_size": 33.7}, "CCSD(T) against ωB97M-V": {"on_each_member's_sign": {"agree": 2, "disagree": 0}, "on_each_pair's_order": {"agree": 1, "disagree": 0}, "mean_difference": 0.03, "mean_absolute_difference_as_percent_of_the_mean_size": 10.9, "mean_absolute_difference_in_changes_between_members_as_percent_of_their_mean_size": 32.7}}}]}